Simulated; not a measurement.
{"formula": "Ag2HfF6", "space_group": "P4_2/mnm", "property": "relaxed structure and formation energy", "method": {"name": "r²SCAN", "program": "dft", "known_error": "On oxides and halides in our tests, it missed measured formation enthalpies by 0.07 eV per atom and volumes by 1% on average. Its competing phases and elements may have used any of our builds. Put on one zero, their energies agreed within 0.13 meV per atom in nine of ten, but about one magnetic run in fifty ended in another state."}, "notes": ["A learned potential took the relaxation's first steps, and DFT finished it. No distortion of lower symmetry was looked for, except any that an order of spins or orbitals brings, so the crystal may be unstable against one.", "The values with spin–orbit coupling rest on a further run, with no atom moved. All the others leave it out.", "The hull is built from a list of measured and predicted phases of these elements, in the same method. Most of those were relaxed by a learned potential and then loosely by DFT, which in a few left the potential's cell as it was.", "In our tests the cohesive energies of 22 transition metals missed by 0.4 eV per atom on average, and a compound carries its elements' errors in proportion.", "A label such as F1 counts that element's sites, in the structure's order.", "The formation energy is relative to fcc Ag, hcp Hf and F₂ molecules.", "r²SCAN puts Cu's and Ag's filled d levels too high, so such a compound's gap is typically 1 to 2 eV too narrow, and can close."], "values": {"formation_energy_eV_per_atom": -2.765, "energy_above_hull_meV_per_atom": 49, "cohesive_energy_eV_per_atom": 4.7, "band_gap_eV": 2.73, "gap_is_direct": true, "least_direct_gap_eV": 2.73, "density_g_per_cm3": 5.62, "volume_Å3_per_atom": 16.68, "magnetic_order": "none", "formation_energy_with_spin_orbit_eV_per_atom": -2.76, "band_gap_with_spin_orbit_eV": 2.66, "least_direct_gap_with_spin_orbit_eV": 2.66, "dimensions_of_bonding": 3, "is_polar": false, "nearest_neighbours_Å": {"Hf–F": 2.0, "Ag–F": 2.39}, "neighbours": {"Ag": "6 F (2 at 2.39, 2 at 2.46 and 2 at 2.54 Å) [AgF₆ octahedron, angles 66 to 102°]", "Hf": "6 F (2 at 2.00 and 4 at 2.01 Å) [HfF₆ octahedron, angles 87 to 93°]", "F1": "1 Hf at 2.00 Å and 2 Ag at 2.46 Å", "F2": "1 Hf at 2.01 Å and 2 Ag at 2.39 and 2.54 Å"}, "shortest_distances_of_other_pairs_Å": {"Ag–Ag": 3.48, "Ag–Hf": 3.6}, "lowest_mixture_of_other_formulas": [{"formula": "Ag7Hf6F31", "space_group": "R-3", "share_of_atoms": 0.815, "formation_energy_eV_per_atom": -3.18, "structure_is_by_analogy": true}, {"formula": "AgF", "space_group": "P6_3/mmc", "share_of_atoms": 0.185, "formation_energy_eV_per_atom": -1.159, "structure_is_from": "our own calculations"}], "energy_above_that_mixture_meV_per_atom": 41}, "structure": {"cell": {"a": 5.301, "c": 10.68}, "sites": [["Ag", "4e", 0, 0, 0.3373], ["Hf", "2a", 0, 0, 0], ["F", "4f", 0.267, 0.267, 0], ["F", "8j", 0.3164, 0.3164, 0.3631]], "relaxed_in": "r²SCAN", "before_relaxation": {"source": "a calculated one from the Alexandria database", "space_group": "P4_2/mnm", "cell": {"a": 5.4, "c": 10.811}, "sites": [["Ag", "4e", 0, 0, 0.3392], ["Hf", "2a", 0, 0, 0], ["F", "4f", 0.263, 0.263, 0], ["F", "8j", 0.3181, 0.3181, 0.3645]]}}, "notes_on_the_results": {"notes": ["Through its 6 F, Ag shares edges with 1 Ag and 1 Hf, and corners with 4 Ag (Ag–F–Ag 116°) and 4 Hf. Through its 6 F, Hf shares edges with 2 Ag, and corners with 8 Ag.", "The crystal lies 49 meV per atom above another structure of this formula, one built by analogy with a form of K₂HfF₆, in space group C2/c. That structure has a formation energy of −2.814 eV per atom and 13.0 Å³ per atom, and is listed with 18 atoms in its primitive cell. On its own mesh of k-points, that structure's gap is 2.6 eV in r²SCAN.", "The AgF in the mixture lies 20 meV per atom below a measured form, which is in space group Fm-3m (COD 9008598).", "The relaxed crystal is itself among the listed phases, one from Alexandria.", "No moments survive from a start with parallel spins.", "The band gap is direct, at Γ."]}, "run_times": {"relaxation_and_ground_state": ["The learned potential PET-MAD, first guess at the structure, which DFT may not use (18 atoms): 13 s on 4 vCPUs (Intel Xeon).", "r²SCAN single point, 3 runs (18 atoms): from 9 s (18 k-points) to 18 s (128 k-points) on 4 vCPUs (AMD EPYC), summing to 41 s.", "r²SCAN relaxation (18 atoms, 36 k-points, 5 steps): 16 s on 4 vCPUs (AMD EPYC).", "r²SCAN single point with band energies (18 atoms, 36 k-points, bands at 43 k-points): 11 s on 16 vCPUs (AMD EPYC).", "r²SCAN single point with band energies (18 atoms, 36 k-points, bands at 3 k-points): 11 s on 4 vCPUs (AMD EPYC).", "r²SCAN+SOC single point with band energies (18 atoms, 18 k-points, bands at 10 k-points): 12 s on 16 vCPUs (AMD EPYC).", "Together these used 12 vCPU-minutes."]}}